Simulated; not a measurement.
{"formula": "C2H10F10N2Np2", "space_group": "C2/c", "property": "Mössbauer parameters", "of": {"nucleus": "237Np"}, "method": {"name": "r²SCAN+rVV10", "program": "dft", "known_error": "In our tests its isomer shifts missed 6 measured ones by 6 mm/s on average, of a range of 92."}, "notes": ["The parameters are for atoms at rest. They are calculated with harder PAW data than usual. Velocities are for the γ ray of 59.54 keV. The coupling is eQVzz, for the ground level's tabulated quadrupole moment Q of +3886 mb (Stone, IAEA, INDC(NDS)-0833, 2021).", "The isomer shift is against NpAl₂, from the density at the nucleus by a straight line that is fitted to the measured shifts of 6 sites. So few sites, of which only one is in a metal, make the known error itself unsure. The one of Np(VI) was missed by 16 mm/s when it was left out of the fit. We haven't compared this nucleus's calculated couplings with measured ones.", "Spin–orbit coupling is left out, which can move the gradients at and beside Np. In our tests it moved some heavy elements' by next to nothing, and Bi's in Bi₂Se₃ by over half.", "The gradients are those of the magnetic state, whose order, uneven filling of the orbitals or slight distortion can give a site a gradient or an asymmetry that the structure's symmetry forbids.", "The remaining notes are on the crystal's structure and ground state.", "A partly filled 5f shell has several states in r²SCAN, and a calculation can end in one that is up to 0.1 eV per atom above the lowest, with another gap and another ranking of the magnetic orders.", "The ground state's moments on neptunium are the spins alone, without the orbital moments that spin–orbit coupling brings. The real moments on neptunium, and their order, may be quite different, or they may vanish.", "r²SCAN puts the filled 5f levels of neptunium too high and the empty ones too low, so the real gap may be much wider than r²SCAN's, as it was by 1.5 to 2 eV in our tests of three dioxides.", "With spin–orbit coupling a gap in r²SCAN+rVV10 is usually too narrow, so it needn't be nearer the real one than the gap without.", "r²SCAN+rVV10 can choose the wrong magnetic order, or give one to a crystal that really has none."], "caution": "The crystal's structure or ground state is in some doubt; see the notes after the results.", "structure": {"cell": {"a": 15.838, "b": 6.964, "c": 8.74, "beta": 89.89}, "sites": [["N", "8f", 0.0444, 0.2482, 0.4868], ["H", "8f", -0.0011, 0.31, 0.4167], ["H", "8f", 0.0438, 0.1119, 0.8725], ["H", "8f", 0.0617, 0.0158, 0.634], ["H", "8f", 0.0614, 0.3489, 0.5672], ["H", "8f", 0.0972, 0.2177, 0.4223], ["Np", "8f", 0.2197, 0.4157, 0.1674], ["C", "8f", 0.0118, 0.0721, 0.561], ["F", "8f", 0.08, 0.4259, 0.1691], ["F", "8f", 0.1689, 0.1168, 0.2893], ["F", "8f", 0.1757, 0.1787, 0.9977], ["F", "8f", 0.18, 0.2717, 0.7047], ["F", "8f", 0.1976, 0.4515, 0.4279]], "relaxed_in": "r²SCAN+rVV10", "starting_structure": "a measured one from the Crystallography Open Database"}, "values": {"sites": {"Np": {"isomer_shift_mm_per_s": -5, "quadrupole_coupling_mm_per_s": null}}}, "ground_state": {"method": "r²SCAN+rVV10", "program": "dft", "energy_above_hull_meV_per_atom": 31, "magnetic_order": "ferromagnetic", "kind_of_order_is_decided_in_this_method": false}, "notes_on_the_results": {"notes": ["At Np the calculation gives a quadrupole coupling eQVzz of +29.85 mm/s, from Vzz = +15.3 at 85° to its shortest bond (to F) and η = 0.87, with Vzz in 10²¹ V/m².", "No quadrupole coupling is given as a value, since the f shell may be partly filled, and this calculation can't be relied on for which of its orbitals are filled.", "No hyperfine field is given, since at Np it usually comes mostly from the 5f electrons' orbital moment, which needs spin–orbit coupling.", "The remaining notes are on the crystal's structure and ground state.", "The magnetic order is undecided, since the lowest states are too close to rank with confidence."]}, "run_times": {"this_property": ["r²SCAN+rVV10 single point with electric field gradients (52 atoms, 100 k-points, spin-polarised, 800 eV cutoff): 5.9 min on 16 vCPUs (AMD EPYC)."]}}